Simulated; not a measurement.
{"formula": "InSbS", "space_group": "C2/m", "property": "Seebeck coefficient against doping and temperature", "of": {"carriers": "electrons"}, "method": {"name": "Boltzmann equation at a constant relaxation time, on HSE06's bands with spin–orbit coupling, as our own script fitted them to its levels and r²SCAN's", "program": "The DFT code and BoltzTraP2 26.3.1"}, "notes": ["BoltzTraP2 interpolated the bands from 402 k-points that symmetry leaves distinct, and misses further points near the edges by about 1 meV.", "Each mass is that of one parabolic band with as many electrons and the same conductivity or Seebeck coefficient.", "The values without an axis are for grains of all orientations side by side. In so low a symmetry the axes are the conductivity's principal ones, which are found anew at each doping and temperature.", "While one sign of carrier conducts, the coefficient depends on how the relaxation time changes with energy, and not on its length. The second set of values has scattering in proportion to the density of states, which in doped crystals missed measurements by more, nearly always falling short, and sometimes had the wrong sign.", "Doping only moves the Fermi level in the static crystal's bands, which is crude at 10²¹ per cm³. Phonon drag and polarons are left out, and whether the crystal can be so doped or so heated isn't calculated.", "The remaining notes are on the crystal's structure and ground state.", "Without spin–orbit coupling, a narrow gap in r²SCAN+rVV10 of a compound of Sb, Te, Hg or Tl can be too wide as well as too narrow."], "caution": "Some of these results are doubtful; see the notes after them.", "values": {"net_doping_per_cm3": [1e+18, 1e+19, 1e+20, 1e+21], "seebeck_coefficient_microvolt_per_K": {"300 K": [-348, -164, -50, null], "600 K": [-444, -252, -104, null], "900 K": [-515, -321, -161, -94]}, "seebeck_coefficient_with_scattering_by_density_of_states_microvolt_per_K": {"300 K": [-295, -119, -20, null], "600 K": [-382, -192, -42, null], "900 K": [-436, -242, -71, 16]}, "seebeck_coefficient_by_axis_microvolt_per_K": {"best conducting": {"300 K": [-349, -166, -52, null], "600 K": [-446, -254, -105, null], "900 K": [-519, -325, -166, -103]}, "second": {"300 K": [-347, -163, -52, null], "600 K": [-444, -253, -108, null], "900 K": [-518, -325, -166, -91]}, "third": {"300 K": [-346, -163, -45, null], "600 K": [-438, -245, -93, null], "900 K": [-502, -308, -145, -79]}}, "conductivity_over_relaxation_time_1e18_per_ohm_m_s": {"300 K": [0.13, 1.3, 11, null], "600 K": [0.12, 1.2, 10, null], "900 K": [0.11, 1.1, 9.3, 58]}, "conductivity_over_relaxation_time_by_axis_1e18_per_ohm_m_s": {"best conducting": {"300 K": [0.16, 1.5, 13, null], "600 K": [0.14, 1.4, 12, null], "900 K": [0.13, 1.3, 11, 77]}, "second": {"300 K": [0.15, 1.4, 12, null], "600 K": [0.13, 1.3, 11, null], "900 K": [0.12, 1.2, 11, 68]}, "third": {"300 K": [0.099, 0.96, 7.4, null], "600 K": [0.088, 0.86, 6.9, null], "900 K": [0.075, 0.73, 6.0, 30]}}, "undoped_seebeck_coefficient_microvolt_per_K": {"900 K": -396}, "undoped_seebeck_coefficient_with_scattering_by_density_of_states_microvolt_per_K": {"900 K": -679}, "undoped_seebeck_coefficient_by_axis_microvolt_per_K": {"best conducting": {"900 K": -136}, "second": {"900 K": -437}, "third": {"900 K": -658}}, "undoped_conductivity_over_relaxation_time_1e18_per_ohm_m_s": {"900 K": 0.0016}, "undoped_conductivity_over_relaxation_time_by_axis_1e18_per_ohm_m_s": {"best conducting": {"900 K": 0.0017}, "second": {"900 K": 0.0015}, "third": {"900 K": 0.0015}}, "undoped_carriers_of_each_sign_per_cm3": {"900 K": 1.1e+16}, "fermi_level_above_the_conduction_band_bottom_eV": {"300 K": [-0.04, 0.04, 0.21, null], "600 K": [-0.14, -0.01, 0.19, null], "900 K": [-0.26, -0.08, 0.16, 0.49]}, "conductivity_mass_in_electron_masses": {"300 K": [0.21, 0.22, 0.26, null], "600 K": [0.23, 0.23, 0.27, null], "900 K": [0.26, 0.26, 0.3, 0.48]}, "seebeck_mass_in_electron_masses": {"300 K": [0.32, 0.32, 0.37, null], "600 K": [0.34, 0.34, 0.4, null], "900 K": [0.39, 0.4, 0.49, 1.1]}, "highest_power_factor_over_relaxation_time_1e10_W_per_m_K2_s": {"300 K": 9.6, "600 K": 30, "900 K": 52}, "doping_at_that_power_factor_per_cm3": {"300 K": 8e+20, "600 K": 9e+20, "900 K": 1e+21}, "seebeck_coefficient_at_that_power_factor_microvolt_per_K": {"300 K": -42, "600 K": -72, "900 K": -94}, "with_a_coefficient_of_at_least_100_microvolt_per_K": {"highest_power_factor_over_relaxation_time_1e10_W_per_m_K2_s": {"300 K": 3.6, "600 K": 11, "900 K": 51}, "doping_at_that_power_factor_per_cm3": {"300 K": 2e+19, "600 K": 1e+20, "900 K": 8e+20}, "seebeck_coefficient_at_that_power_factor_microvolt_per_K": {"300 K": -136, "600 K": -101, "900 K": -100}}, "gap_of_these_bands_eV": 1.34}, "structure": {"cell": {"a": 12.235, "b": 3.984, "c": 7.87, "beta": 112.81}, "sites": [["In", "4i", 0.176, 0, 0.1063], ["Sb", "4i", 0.1584, 0, 0.448], ["S", "4i", 0.3891, 0, 0.1122]], "relaxed_in": "r²SCAN+rVV10", "starting_structure": "a calculated one from the Alexandria database"}, "ground_state": {"method": "r²SCAN+rVV10", "program": "dft", "energy_above_hull_meV_per_atom": 57, "magnetic_order": "none"}, "notes_on_the_results": {"notes": ["The bands are r²SCAN's, corrected by a fit to HSE06's own levels at 54 k-points. Near the edges the fit misses a point that is left out of it by about 3 meV, on average.", "The bands have a gap of 1.34 eV, against a gap of 1.12 eV in r²SCAN with spin–orbit coupling.", "Within 0.3 eV of their bottom, the conduction bands have minima at a point near k = (0.52, 0, 0.15) (2 valleys). Here k is in the reciprocal axes of the conventional cell. Valleys with a barrier of under 15 meV between them count as one.", "The undoped values hang on the gap, and the coefficient above all on the assumption that electrons and holes have the same relaxation time. At 900 K they hold only for a perfect crystal, since a real one's defects can outnumber so few carriers. At 300 and 600 K the gap is too wide for the sums to give them.", "A null Seebeck coefficient at one doping is where the Fermi level would lie over 0.5 eV beyond the gap, which wasn't calculated.", "The highest power factor is sought among the dopings of 10¹⁷ to 10²¹ per cm³ that give the coefficient the carriers' own sign, and leave the Fermi level within 0.5 eV of the gap. At 300, 600 and 900 K it is still rising at one of those limits. At 300, 600 and 900 K its coefficient is under 100 μV/K in size, so the carriers' own conduction of heat would leave a poor thermoelectric.", "The remaining notes are on the crystal's structure and ground state.", "The crystal lies 57 meV per atom above another structure of this formula, one from our own calculations in space group Pnma."], "on_the_method": {"known_error": "In our only tests with gaps over 1 eV in r²SCAN, on three oxides and TiCoSb, whose gaps reach 2.2 eV, it fell short of all 14 measured coefficients, typically by a third."}}, "run_times": {"this_property": ["r²SCAN single point, 2 runs (6 atoms): 3 s (60 k-points) and 10 s (240 k-points) on 4 vCPUs.", "r²SCAN single point with band energies (6 atoms, 60 k-points, bands at 114 k-points): 4 s on 16 vCPUs (AMD EPYC).", "r²SCAN single point with band energies, 3 runs (6 atoms, 60 k-points): from 3 s (bands at 11 k-points) to 5 s (bands at 22 k-points) on 4 vCPUs, summing to 12 s.", "r²SCAN+SOC single point with band energies, 5 runs (6 atoms, 60 k-points): from 5 s (bands at 13 k-points) to 15 s (bands at 155 k-points) on 16 vCPUs, summing to 50 s.", "r²SCAN+SOC single point with band energies, 3 runs (6 atoms, 60 k-points): from 9 s (bands at 10 k-points) to 14 s (bands at 9 k-points) on 4 vCPUs (Intel Xeon), summing to 37 s.", "Gaussian-process model of a hybrid's correction to the bands, 3 runs: 1 s each on 4 vCPUs (AMD EPYC), summing to 3 s.", "HSE06+SOC single point with band energies, 2 runs (6 atoms, 36 k-points, light settings): 56 s (bands at 18 k-points) and 97 s (bands at 23 k-points) on 16 vCPUs.", "BoltzTraP2, band interpolation and Boltzmann transport (6 atoms, 6 bands, 402 irreducible k-points): 25 s on 4 vCPUs (AMD EPYC).", "BoltzTraP2, band interpolation and search for valleys (6 atoms, 6 bands, 402 irreducible k-points): 19 s on 4 vCPUs (AMD EPYC).", "Together these used 62 vCPU-minutes."]}}